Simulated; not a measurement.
{"formula": "Ba2RuRhSi2", "space_group": "P-4m2", "property": "one free layer's structure and bands, and the energy to peel it off the crystal", "method": {"name": "r²SCAN+rVV10", "program": "dft", "known_error": "Layers with moments or a Hubbard U are all but untested against measurement, and in our tests of r²SCAN+rVV10 on others its exfoliation energies lay within the wide scatter of measurements for three crystals and 35% under the one measurement for a fourth, and of gapless layers only graphene has been compared, whose work function it put 0.3 eV too low."}, "notes": ["Those differ slightly, which adds to the error of any difference between the runs, and can by itself fail a check.", "The layer's values leave out spin–orbit coupling.", "The free layer keeps the order of spins that it has within the crystal, and no other was tried.", "r²SCAN can give a metal moments that the real one lacks, so the layer's may be false, and so may the bands that it has with them.", "The layer was relaxed with about 14 Å of vacuum between its images, keeping its symmetry, and wasn't tested for distortions or unstable vibrations. Its cell is converged to about 0.3% by its stress, with any steps made between relaxations in fixed cells.", "The space group and the ground state are the bulk crystal's, as are the sizes of the errors in the later notes, though their warnings about the method hold for the layer too.", "The remaining notes are on the crystal's structure and ground state.", "r²SCAN+rVV10 can give a metal moments that are too large, or that the real one lacks, and can choose the wrong order."], "caution": "Some of these results are doubtful; see the notes after them.", "values": {"exfoliation_energy_meV_per_Å2": 35.2, "exfoliation_energy_meV_per_atom": 103, "layer_band_gap_eV": 0.0, "layer_states_at_fermi_level_per_eV_per_atom": 0.73, "layer_work_function_eV": 2.45, "layer_magnetic_order": "ferromagnetic", "layer_net_moment_μB_per_formula_unit": 0.46, "layer_thickness_between_outermost_nuclei_Å": 5.41, "layer_strain_when_freed_percent": 0.0, "layer_spacing_in_the_crystal_Å": 9.49, "shortest_contact_between_layers_Å": 4.96}, "structure": {"free_layer": {"layer_group_in_its_standard_setting": "p-4m2", "cell": {"a": 4.195, "b": 4.195, "gamma": 90.0}, "columns": ["element", "x", "y", "height_Å"], "atoms": [["Ba", 0.5, 0.0, -2.704], ["Ba", 0.0, 0.5, 2.704], ["Ru", 0.0, 0.0, 0.0], ["Rh", 0.5, 0.5, 0.0], ["Si", 0.0, 0.5, -1.114], ["Si", 0.5, 0.0, 1.114]], "relaxed_in": "r²SCAN+rVV10"}, "bulk_crystal": {"cell": {"a": 4.195, "c": 9.493}, "sites": [["Ba", "2g", 0, 0.5, 0.2907], ["Ru", "1a", 0, 0, 0], ["Rh", "1b", 0.5, 0.5, 0], ["Si", "2g", 0, 0.5, 0.8842]], "relaxed_in": "r²SCAN+rVV10", "starting_structure": "a calculated one from the Open Quantum Materials Database"}}, "ground_state": {"method": "r²SCAN+rVV10", "program": "dft", "energy_above_hull_meV_per_atom": 0, "magnetic_order": "ferromagnetic", "kind_of_order_is_decided_in_this_method": false}, "notes_on_the_results": {"notes": ["The shortest contact between the crystal's layers is Ba–Ba, which may be partly a chemical bond, unlike those in the van der Waals crystals of our tests."]}, "run_times": {"this_property": ["r²SCAN+rVV10 single point, 2 runs (6 atoms, 1,183 k-points, spin-polarised): 19 to 45 s each on 16 vCPUs (AMD EPYC).", "r²SCAN+rVV10 single point, 4 runs (6 atoms, 169 k-points, spin-polarised, cell with vacuum): 1.8 to 2.5 min each on 4 vCPUs (AMD EPYC), summing to 8.5 min.", "r²SCAN+rVV10 relaxation in a fixed cell, 3 runs (6 atoms, 169 k-points, spin-polarised, cell with vacuum): from 71 s to 87 s (both of those: 4 steps) on 16 vCPUs (AMD EPYC), summing to 4.0 min.", "r²SCAN+rVV10 single point with band energies, 2 runs (6 atoms, 169 k-points, bands at 96 k-points, spin-polarised, cell with vacuum): 45 to 67 s each on 16 vCPUs (AMD EPYC).", "Together these used 2.4 vCPU-hours."]}}